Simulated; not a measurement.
{"formula": "LuCu2", "space_group": "Imma", "property": "surface energy and work function", "of": {"face": "(0 1 1)", "termination": "Cu, with LuCu at 0.86 Å beneath it as cut"}, "method": {"name": "r²SCAN on a slab", "program": "dft", "known_error": "In our r²SCAN tests, work functions were 0.2 eV too low on average and up to 0.7 (37 faces of 16 crystals), and five elements' mean surface energies within 21% of measurement; compounds' are untested."}, "notes": ["The surface stress is rough: in our test on one face of a metal, it went from 0.8 to 1.9 N/m with the mesh and the thickness.", "The cut breaks 29.2 Lu–Cu (2.91 to 3.02 Å), 14.6 Cu–Cu (2.45 to 2.59 Å) and 4.9 Lu–Lu (3.37 Å) bonds per nm², for the two new faces together.", "The slab is bare and stoichiometric. A learned potential (PET-OMat) chose its cut and starting positions, from which r²SCAN relaxed it. A reconstruction may have been missed, and no other thickness was tried."], "caution": "The crystal's structure or ground state is in some doubt; see the notes after the results.", "structure": {"cell": {"a": 4.231, "b": 6.594, "c": 7.133}, "sites": [["Lu", "4e", 0, 0.25, 0.0474], ["Cu", "8h", 0, 0.0533, 0.6648]], "relaxed_in": "r²SCAN", "starting_structure": "a calculated one from the Materials Project", "slab": {"atoms": 18, "thickness_A": 14.5, "surface_cell": {"a": 4.23, "b": 5.3, "gamma": 66.5}}}, "values": {"surface_energy_J_per_m2": 1.36, "work_function_eV": 3.85, "tensile_surface_stress_averaged_over_directions_N_per_m": 0.7, "outer_atoms_move_out_from_slab_middle_A": {"Cu": -0.19}}, "ground_state": {"method": "r²SCAN", "program": "dft", "energy_above_hull_meV_per_atom": 0, "magnetic_order": "none"}, "notes_on_the_results": {"notes": ["Another cut of this face gives 1.34 J/m².", "The remaining notes are on the crystal's structure and ground state.", "Learned potentials relaxed some other structures of this formula and put them higher, and DFT didn't calculate them, so one may still be lower."]}, "run_times": {"this_property": ["The learned potential PET-OMat, first guess at the structure, which DFT may not use (6 atoms): 7 s on 4 vCPUs (AMD EPYC).", "The learned potential PET-OMat, screening and relaxations of candidate slabs, 3 runs (at most 112 atoms): from 28 s (1 face) to 1.7 min (12 faces) on 16 vCPUs (AMD EPYC), summing to 2.8 min.", "r²SCAN relaxation in a fixed cell, 5 runs (cell with vacuum, 4 steps): from 38 s to 60 s (both of those: 24 atoms, 54 k-points) on 16 vCPUs, summing to 3.9 min.", "r²SCAN single point, 8 runs: from 26 s (6 atoms, 2,178 k-points) to 94 s (24 atoms, 121 k-points, cell with vacuum) on 16 vCPUs (Intel Xeon), summing to 7.8 min.", "Together these used 3.9 vCPU-hours.", "These runs were for 5 cuts of its faces together."]}}